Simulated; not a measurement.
{"formula": "YPd2Zn9", "space_group": "I4_1/amd", "property": "Bader charges", "method": {"name": "r²SCAN, with Bader's analysis of the density", "program": "our DFT code", "known_error": "In our tests on over 100 crystals, our DFT code's and VASP's mean charges of an element differed by 0.01 e in the median, and by about 0.3 e at most, in perchlorates, where our DFT code's match a calculation with all the electrons."}, "notes": ["Sites are numbered by element in the order of the structure's list, and are given only where an element's atoms differ by 0.05 e or more.", "A Bader charge is not an oxidation state: in a salt it's usually smaller, and in an alloy it also counts how the atoms share the space.", "Our own script averages the atoms' charges, and gives any maximum of the density on a bond between two like atoms of a non-metal or metalloid to those atoms.", "Electrons between the atoms, as in an electride, count as an atom's unless the density has a maximum there."], "values": {"mean_charges_e": {"Y": 1.7, "Pd": -0.83, "Zn": -0.01}, "charges_of_unlike_sites_e": {"Zn1": 0.24, "Zn2": -0.04}, "mean_basin_volumes_Å3": {"Y": 16.9, "Pd": 18.7, "Zn": 14.6}}, "structure": {"origin_choice": 2, "cell": {"a": 10.42, "c": 6.845}, "sites": [["Y", "4a", 0, 0.75, 0.125], ["Pd", "8d", 0, 0, 0.5], ["Zn", "4b", 0, 0.25, 0.375], ["Zn", "32i", 0.1209, 0.0429, 0.1757]], "relaxed_in": "r²SCAN", "starting_structure": "a calculated one from the Alexandria database"}, "ground_state": {"method": "r²SCAN", "program": "our DFT code", "energy_above_hull_meV_per_atom": 18, "magnetic_order": "none"}, "run_times": {"this_property": ["Our DFT code, r²SCAN single point with Bader charges (24 atoms, 256 k-points): 15 s on 16 vCPUs (AMD EPYC)."]}}